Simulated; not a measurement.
{"formula": "VFe2Pd9", "space_group": "P4/mmm", "property": "magnetic moments under pressure", "method": {"name": "r²SCAN, from cells of slightly less and more volume with the shape and atoms relaxed, at 0 K", "program": "dft", "known_error": "In our tests of r²SCAN on three strongly magnetic metals, the net moment's fall with pressure was within 12% of the measured one in two of them, but three times too small in YFe₂, and in 29 crystals whose d ln m/d ln V was 1 or more, another meta-GGA found no magnetic order in half, and typically differed by a factor of two in the rest."}, "notes": ["The remaining notes are on the crystal's structure and ground state.", "r²SCAN puts the magnetic metals Cr, Fe and Co too low in energy beside many of their compounds, so one that has been made can seem unstable, most of all where that element is among its competing phases.", "r²SCAN can give a metal moments that are too large, or that the real one lacks, and can choose the wrong order."], "values": {"log_moment_slope_with_log_volume": 0.33, "hydrostatic_bulk_modulus_GPa": 187}, "structure": {"cell": {"a": 3.855, "c": 11.655}, "sites": [["V", "1a", 0, 0, 0], ["Fe", "2g", 0, 0, 0.3348], ["Pd", "1c", 0.5, 0.5, 0], ["Pd", "2e", 0, 0.5, 0.5], ["Pd", "2h", 0.5, 0.5, 0.3332], ["Pd", "4i", 0, 0.5, 0.1666]], "relaxed_in": "r²SCAN", "starting_structure": "a calculated one from the Alexandria database"}, "ground_state": {"method": "r²SCAN", "program": "dft", "energy_above_hull_meV_per_atom": 8, "magnetic_order": "ferromagnetic"}, "notes_on_the_results": {"notes": ["With 2% less and more volume (steps of 0.02 in ln V), and the shape and atoms relaxed, in the same magnetic order, the pressure changes by +3.93 and −3.54 GPa, which is a bulk modulus of 187 GPa. Each 1% of volume changes a by 0.33% and c by 0.33%.", "The integral of the spin density's size, which is 0.96 μB per atom, changes by −0.69% when squeezed and by +0.62% when stretched, so d ln m/d ln V is 0.33. The net moment changes by −0.057 and +0.050 μB per formula unit."]}, "run_times": {"this_property": ["r²SCAN relaxation in a fixed cell, 5 runs (12 atoms, 486 k-points, spin-polarised): from 22 s (2 steps) to 1.7 min (3 steps) on 16 vCPUs, summing to 3.5 min."]}}